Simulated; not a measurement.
{"material": "amorphous Si₅₉Al₂₈La₁₃ oxynitride with 26% N", "family": "silicate glasses and oxynitrides", "design": {"base": "Si", "second": "Al", "second_percent": 28, "third": "La", "third_percent": 13, "fourth": null, "fourth_percent": 0, "nitrogen": 26}, "nominal_atomic_percent": {"Al": 10.82, "La": 5.02, "N": 15.96, "O": 45.41, "Si": 22.79}, "method": "One cell of this glass, which learned potentials quenched from the melt and DFT then relaxed. One cell's values scatter about the glass's. Springs kept the hot anions from pairing. So fast a quench leaves more disorder than a real glass has, and the composition may really crystallise or unmix. VASP then calculated the cells in r²SCAN+rVV10 at one k-point, without spin. A cell counts as relaxed if no force is over 0.15 eV/Å. A learned potential proposes how the ions follow a strain or a field, and directions in which it slides are pinned. That can leave one cell's modulus a fifth too high. The moduli are Voigt's averages, an upper bound. Neighbours are counted within 1.32 times the cation's usual distance to its three nearest anions, and their means are over the cations. The mean bond length averages each kind of bond's median. The formation energy is from the elements' crystals and molecules, whose runs had their own cutoff and k-meshes, with no correction. The electrons' responses are plain r²SCAN's. The spectrum is of independent electrons on a finer mesh, with the empty bands raised by HSE06's shift. Tauc's line is fitted where α is 30,000 to 200,000 per cm, and no gap is given where it ends well below the cells' lowest transitions. The index is at 633 nm, from ε∞ in a finite field, with that spectrum's dispersion.", "check_against_measurements": {"summary": "Against measurements on dense films and bulk glasses of oxides and oxynitrides, this method's mean error, and its root-mean-square error in a change, were: density 1% low and 5% (45 cases); Young's modulus 18% low and 21% (29 cases); index 1% high and 3% (34 cases); dielectric constant κ 3% low and 37% (76 cases); Tauc gap 13% low and 23% (31 cases, and 1 with no value). Over amorphous materials of all sorts, they were 1% high and 2% for 50 bond lengths, and 1% high and 13% for 53 coordination numbers. No formation energy or thermal conductivity was compared.", "properties": {"density": {"bar": "met", "least_change_taken_as_resolved": "12%"}, "Young's modulus": {"bar": "missed, with an error in a change of 21% (23% among films), against a bar of 11% and 64% for predicting no change", "least_change_taken_as_resolved": "26%"}, "refractive index": {"bar": "missed, with an error in a change of 4.1% among films, against a bar of 3.5% and 19% for predicting no change", "least_change_taken_as_resolved": "7%"}, "dielectric constant κ": {"bar": "missed, with an error in a change of 37% (45% among films), against a bar of 15% and 90% for predicting no change", "least_change_taken_as_resolved": "57%"}, "Tauc gap": {"bar": "missed, with an error in a change of 23%, against a bar of 9% and 39% for predicting no change", "least_change_taken_as_resolved": "26%"}, "mean bond length": {"bar": "missed, with an error in a change of 2.7% among films, against a bar of 2% and 22% for predicting no change", "least_change_taken_as_resolved": "4%"}, "mean coordination number": {"bar": "missed, with an error in a change of 13% (15% among films), against a bar of 10% and 69% for predicting no change", "least_change_taken_as_resolved": "17%"}}}, "atoms_in_the_cell": {"Al": 11, "La": 5, "N": 16, "O": 46, "Si": 23}, "density_g_per_cm3": 3.401, "youngs_modulus_gpa": 127.238, "mean_coordination": 4.41, "mean_bond_length_angstrom": 1.878, "formation_energy_ev_per_atom": -2.616, "static_dielectric_constant": 8.261, "refractive_index": 1.765, "tauc_gap_ev": 5.365, "bulk_modulus_gpa": 92.38, "shear_modulus_gpa": 50.076, "electronic_dielectric_constant": 3.059, "hse06_gap_between_levels_at_gamma_ev": 4.667, "failures": [], "structure_from_the_learned_potential": {"cubic_cell_side_angstrom": 10.841, "positions_angstrom": {"Al": [[5.58, 3.759, 5.997], [2.257, 6.995, 5.567], [3.132, 4.423, 1.661], [6.894, 2.356, 10.716], [10.45, 3.791, 8.942], [3.751, 1.71, 10.602], [10.163, 6.086, 5.774], [1.288, 6.407, 2.761], [0.712, 8.957, 4.625], [9.443, 7.9, 3.154], [1.537, 6.233, 10.605]], "La": [[4.988, 5.117, 9.701], [8.167, 1.388, 6.954], [4.93, 9.76, 0.501], [2.318, 1.003, 2.408], [7.101, 7.79, 7.738]], "N": [[0.721, 0.09, 4.12], [10.541, 4.358, 5.118], [0.339, 2.256, 9.745], [9.069, 6.253, 4.178], [8.865, 3.633, 2.697], [7.227, 4.592, 5.959], [5.368, 1.585, 0.675], [6.719, 5.476, 3.232], [3.346, 9.071, 8.166], [6.883, 4.188, 0.519], [9.361, 0.582, 2.368], [2.761, 3.079, 0.483], [8.461, 8.695, 1.791], [6.579, 10.703, 2.31], [5.472, 1.71, 6.282], [7.235, 5.369, 8.855]], "O": [[1.487, 0.274, 8.513], [3.651, 9.653, 2.566], [9.207, 8.701, 9.499], [2.932, 0.946, 5.412], [6.569, 2.136, 8.919], [7.952, 10.663, 0.006], [0.541, 1.865, 6.274], [4.787, 9.953, 4.996], [6.898, 7.264, 5.49], [4.01, 1.581, 8.885], [2.267, 3.652, 5.734], [9.411, 4.47, 10.143], [8.244, 6.443, 0.45], [2.34, 5.85, 4.201], [9.09, 6.127, 7.15], [0.096, 5.226, 2.526], [1.218, 9.973, 6.362], [2.726, 3.54, 3.123], [0.614, 4.275, 7.592], [9.665, 9.285, 4.307], [4.692, 7.431, 3.657], [3.017, 6.544, 6.979], [0.196, 10.23, 10.567], [5.077, 7.001, 8.426], [0.265, 2.563, 1.495], [8.528, 2.145, 0.473], [0.395, 7.503, 0.014], [9.012, 0.891, 5.04], [4.617, 1.285, 3.562], [6.763, 8.466, 10.263], [4.607, 5.314, 1.748], [0.946, 4.629, 10.275], [4.953, 3.773, 7.687], [5.965, 7.485, 1.475], [0.705, 8.604, 8.508], [0.456, 7.907, 3.089], [9.575, 0.374, 8.763], [6.45, 2.763, 2.839], [7.406, 10.167, 8.155], [2.925, 6.61, 9.599], [2.992, 0.257, 0.394], [8.987, 3.469, 7.774], [2.591, 8.501, 4.674], [2.25, 5.977, 1.373], [0.535, 7.375, 5.684], [4.54, 4.461, 4.836]], "Si": [[5.445, 6.412, 2.599], [0.229, 0.642, 9.463], [1.088, 3.139, 0.11], [9.858, 4.721, 3.587], [5.18, 2.162, 7.99], [7.444, 7.798, 0.734], [4.547, 0.743, 5.146], [1.828, 9.642, 7.934], [8.1, 4.822, 7.462], [7.219, 4.084, 2.271], [9.825, 0.084, 3.944], [8.102, 10.401, 1.67], [8.426, 10.145, 9.399], [8.005, 5.106, 10.386], [5.815, 1.351, 2.346], [1.354, 0.619, 5.62], [3.509, 7.425, 8.252], [10.792, 8.713, 9.939], [7.408, 5.926, 4.773], [0.708, 3.525, 6.186], [3.0, 4.326, 4.501], [9.463, 2.254, 1.759], [4.034, 8.913, 3.939]]}}, "structure_relaxed_by_dft": {"cubic_cell_side_angstrom": 10.824, "positions_angstrom": {"Al": [[5.575, 3.755, 5.974], [2.26, 6.993, 5.566], [3.131, 4.418, 1.665], [6.877, 2.338, 10.692], [10.447, 3.791, 8.94], [3.733, 1.702, 10.579], [10.158, 6.074, 5.771], [1.29, 6.407, 2.755], [0.707, 8.944, 4.632], [9.43, 7.891, 3.149], [1.533, 6.233, 10.593]], "La": [[4.974, 5.093, 9.695], [8.146, 1.406, 6.931], [4.903, 9.725, 0.496], [2.314, 0.998, 2.414], [7.101, 7.77, 7.727]], "N": [[0.713, 0.097, 4.114], [10.534, 4.346, 5.108], [0.354, 2.255, 9.738], [9.066, 6.243, 4.174], [8.853, 3.623, 2.689], [7.229, 4.57, 5.956], [5.345, 1.573, 0.669], [6.717, 5.464, 3.23], [3.351, 9.061, 8.126], [6.873, 4.176, 0.518], [9.35, 0.578, 2.351], [2.768, 3.083, 0.478], [8.457, 8.685, 1.78], [6.566, 10.685, 2.305], [5.455, 1.714, 6.266], [7.225, 5.35, 8.847]], "O": [[1.483, 0.269, 8.492], [3.643, 9.636, 2.565], [9.183, 8.691, 9.465], [2.923, 0.925, 5.398], [6.544, 2.126, 8.903], [7.931, 10.653, 10.82], [0.539, 1.864, 6.282], [4.799, 9.932, 4.989], [6.894, 7.247, 5.487], [3.973, 1.611, 8.86], [2.278, 3.641, 5.736], [9.406, 4.464, 10.139], [8.223, 6.436, 0.437], [2.331, 5.846, 4.197], [9.08, 6.112, 7.144], [0.106, 5.217, 2.517], [1.19, 9.951, 6.352], [2.712, 3.533, 3.122], [0.614, 4.284, 7.586], [9.644, 9.272, 4.308], [4.683, 7.409, 3.668], [3.032, 6.519, 6.968], [0.186, 10.212, 10.547], [5.079, 6.987, 8.432], [0.27, 2.559, 1.5], [8.512, 2.143, 0.459], [0.379, 7.49, 0.026], [8.994, 0.901, 5.022], [4.601, 1.28, 3.552], [6.739, 8.466, 10.253], [4.607, 5.304, 1.745], [0.952, 4.629, 10.257], [4.954, 3.779, 7.663], [5.961, 7.48, 1.488], [0.706, 8.578, 8.496], [0.457, 7.905, 3.084], [9.555, 0.39, 8.743], [6.436, 2.753, 2.838], [7.397, 10.155, 8.116], [2.92, 6.624, 9.598], [2.959, 0.26, 0.385], [8.982, 3.454, 7.778], [2.588, 8.5, 4.679], [2.255, 5.977, 1.373], [0.538, 7.368, 5.685], [4.542, 4.465, 4.814]], "Si": [[5.442, 6.399, 2.607], [0.233, 0.645, 9.446], [1.096, 3.141, 0.117], [9.851, 4.709, 3.577], [5.157, 2.161, 7.964], [7.434, 7.791, 0.737], [4.542, 0.738, 5.133], [1.827, 9.619, 7.914], [8.091, 4.807, 7.46], [7.205, 4.073, 2.268], [9.807, 0.086, 3.929], [8.085, 10.384, 1.663], [8.408, 10.142, 9.374], [7.993, 5.088, 10.373], [5.801, 1.344, 2.337], [1.342, 0.616, 5.616], [3.512, 7.416, 8.24], [10.765, 8.695, 9.923], [7.407, 5.907, 4.772], [0.716, 3.523, 6.184], [2.996, 4.326, 4.497], [9.446, 2.248, 1.747], [4.03, 8.895, 3.94]]}}, "run_times": ["melt and quench on the learned potential PET-MAD-S 1.6 (with VASP's single points, to correct its pressure), 6 runs (98 to 101 atoms): 2,557 to 7,347 s each on 4 vCPUs (AMD EPYC, Intel Xeon).", "r²SCAN+rVV10 relaxation in VASP, 6 runs (98 to 101 atoms): 185 to 1,654 s each on 16 vCPUs (AMD EPYC, Intel Xeon).", "r²SCAN response to a field in VASP, 4 runs (101 atoms): 1,493 to 2,316 s each on 16 vCPUs (AMD EPYC, Intel Xeon).", "r²SCAN+rVV10 force constants in VASP, 4 runs (101 atoms): 493 to 870 s each on 16 vCPUs (AMD EPYC, Intel Xeon).", "r²SCAN+rVV10 elastic constants in VASP, 6 runs (98 to 101 atoms): 911 to 1,244 s each on 16 vCPUs (AMD EPYC, Intel Xeon).", "HSE06 levels in VASP, 4 runs (101 atoms): 157 to 272 s each on 16 vCPUs (AMD EPYC).", "r²SCAN optical spectrum in VASP, 4 runs (101 atoms): 658 to 923 s each on 16 vCPUs (AMD EPYC, Intel Xeon)."]}